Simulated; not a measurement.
{"formula": "Zn3BeO4", "space_group": "Pmn2_1", "property": "infrared spectrum", "method": {"name": "r²SCAN, from the harmonic vibrations at Γ and the Born charges", "program": "dft", "known_error": "In our tests of r²SCAN on 200 measured infrared and Raman lines of 41 crystals, half of the frequencies were within 1.6% and nine in ten within 7%, soft ones worst, but no intensity was compared with a measurement."}, "notes": ["By symmetry, the optical modes are 10A2, seen in Raman spectra alone; and 13A1 + 9B1 + 13B2, seen in both Raman and infrared spectra.", "Only a few kinds of bond are examined in naming a mode's motion, so it may also stretch others.", "The lines are at their harmonic, transverse frequencies. Stability away from Γ wasn't calculated. Intensities are areas, averaged over directions and for a mole of the formula as it's written. A relative one has the largest as 100, and is null where symmetry forbids the line. Brackets give the direction of the field that is absorbed. Only the main shares of the kinetic energy are given.", "The remaining notes are on the crystal's structure and ground state.", "The gap of an oxide of Zn, Cd, In or tetravalent Sn in r²SCAN is often half the real one."], "caution": "Some of these results are doubtful; see the notes after them.", "values": {"infrared_active_lines": 35, "strongest_line_cm-1": 649, "its_intensity_km_per_mol": 848, "total_intensity_km_per_mol": 4762, "highest_polar_longitudinal_frequency_cm-1": 811, "lines": [{"frequency_cm-1": 98, "symmetry": "A2", "relative_intensity": null, "raman_active": true, "kinetic_energy": "Zn 87%"}, {"frequency_cm-1": 107, "symmetry": "A1 (∥ c)", "relative_intensity": 0, "raman_active": true, "kinetic_energy": "Zn 87%"}, {"frequency_cm-1": 120, "symmetry": "A2", "relative_intensity": null, "raman_active": true, "kinetic_energy": "Zn 81%, O 16%"}, {"frequency_cm-1": 136, "symmetry": "B2 (∥ b)", "relative_intensity": 0, "raman_active": true, "kinetic_energy": "Zn 93%"}, {"frequency_cm-1": 136, "symmetry": "B1 (∥ a)", "relative_intensity": 0, "raman_active": true, "kinetic_energy": "Zn 90%"}, {"frequency_cm-1": 139, "symmetry": "A2", "relative_intensity": null, "raman_active": true, "kinetic_energy": "Zn 90%"}, {"frequency_cm-1": 159, "symmetry": "B1 (∥ a)", "relative_intensity": 0, "raman_active": true, "kinetic_energy": "Zn 92%"}, {"frequency_cm-1": 164, "symmetry": "A1 (∥ c)", "relative_intensity": 0, "raman_active": true, "kinetic_energy": "Zn 86%"}, {"frequency_cm-1": 182, "symmetry": "A2", "relative_intensity": null, "raman_active": true, "kinetic_energy": "Zn 95%"}, {"frequency_cm-1": 188, "symmetry": "B2 (∥ b)", "relative_intensity": 0, "raman_active": true, "kinetic_energy": "Zn 77%, O 17%"}, {"frequency_cm-1": 194, "symmetry": "B1 (∥ a)", "relative_intensity": 0, "raman_active": true, "kinetic_energy": "Zn 94%"}, {"frequency_cm-1": 196, "symmetry": "A1 (∥ c)", "relative_intensity": 0, "raman_active": true, "kinetic_energy": "Zn 91%"}, {"frequency_cm-1": 197, "symmetry": "B2 (∥ b)", "relative_intensity": 0, "raman_active": true, "kinetic_energy": "Zn 91%"}, {"frequency_cm-1": 219, "symmetry": "A1 (∥ c)", "relative_intensity": 4, "raman_active": true, "kinetic_energy": "Zn 92%"}, {"frequency_cm-1": 227, "symmetry": "B2 (∥ b)", "relative_intensity": 0, "raman_active": true, "kinetic_energy": "Zn 95%"}, {"frequency_cm-1": 349, "symmetry": "B1 (∥ a)", "relative_intensity": 76, "raman_active": true, "kinetic_energy": "O 63%, Zn 29%", "motion": "shifts BeO₄ groups"}, {"frequency_cm-1": 350, "symmetry": "A1 (∥ c)", "relative_intensity": 84, "raman_active": true, "kinetic_energy": "O 61%, Zn 31%", "motion": "shifts BeO₄ groups"}, {"frequency_cm-1": 358, "symmetry": "B2 (∥ b)", "relative_intensity": 75, "raman_active": true, "kinetic_energy": "O 65%, Zn 26%", "motion": "shifts BeO₄ groups"}, {"frequency_cm-1": 372, "symmetry": "A2", "relative_intensity": null, "raman_active": true, "kinetic_energy": "O 71%, Zn 19%", "motion": "shifts BeO₄ groups"}, {"frequency_cm-1": 408, "symmetry": "A1 (∥ c)", "relative_intensity": 0, "raman_active": true, "kinetic_energy": "O 67%, Zn 20%", "motion": "shifts BeO₄ groups"}, {"frequency_cm-1": 419, "symmetry": "B2 (∥ b)", "relative_intensity": 0, "raman_active": true, "kinetic_energy": "O 67%, Zn 22%", "motion": "shifts BeO₄ groups"}, {"frequency_cm-1": 428, "symmetry": "A2", "relative_intensity": null, "raman_active": true, "kinetic_energy": "O 88%", "motion": "turns BeO₄ groups"}, {"frequency_cm-1": 440, "symmetry": "A1 (∥ c)", "relative_intensity": 0, "raman_active": true, "kinetic_energy": "O 88%", "motion": "turns BeO₄ groups"}, {"frequency_cm-1": 446, "symmetry": "B2 (∥ b)", "relative_intensity": 3, "raman_active": true, "kinetic_energy": "O 90%", "motion": "turns BeO₄ groups"}, {"frequency_cm-1": 455, "symmetry": "A2", "relative_intensity": null, "raman_active": true, "kinetic_energy": "O 89%", "motion": "turns BeO₄ groups"}, {"frequency_cm-1": 456, "symmetry": "B1 (∥ a)", "relative_intensity": 2, "raman_active": true, "kinetic_energy": "O 90%", "motion": "turns BeO₄ groups"}, {"frequency_cm-1": 497, "symmetry": "A2", "relative_intensity": null, "raman_active": true, "kinetic_energy": "O 90%", "motion": "bends BeO₄ groups"}, {"frequency_cm-1": 498, "symmetry": "B1 (∥ a)", "relative_intensity": 0, "raman_active": true, "kinetic_energy": "O 97%", "motion": "turns BeO₄ groups"}, {"frequency_cm-1": 499, "symmetry": "A1 (∥ c)", "relative_intensity": 0, "raman_active": true, "kinetic_energy": "O 96%", "motion": "bends BeO₄ groups"}, {"frequency_cm-1": 517, "symmetry": "B2 (∥ b)", "relative_intensity": 0, "raman_active": true, "kinetic_energy": "O 93%", "motion": "bends BeO₄ groups"}, {"frequency_cm-1": 519, "symmetry": "B1 (∥ a)", "relative_intensity": 4, "raman_active": true, "kinetic_energy": "O 95%", "motion": "bends BeO₄ groups"}, {"frequency_cm-1": 530, "symmetry": "A1 (∥ c)", "relative_intensity": 3, "raman_active": true, "kinetic_energy": "O 94%", "motion": "bends BeO₄ groups"}, {"frequency_cm-1": 536, "symmetry": "B2 (∥ b)", "relative_intensity": 16, "raman_active": true, "kinetic_energy": "O 92%", "motion": "bends BeO₄ groups"}, {"frequency_cm-1": 554, "symmetry": "B1 (∥ a)", "relative_intensity": 2, "raman_active": true, "kinetic_energy": "O 95%", "motion": "bends BeO₄ groups"}, {"frequency_cm-1": 562, "symmetry": "A1 (∥ c)", "relative_intensity": 8, "raman_active": true, "kinetic_energy": "O 92%", "motion": "bends BeO₄ groups"}, {"frequency_cm-1": 562, "symmetry": "A2", "relative_intensity": null, "raman_active": true, "kinetic_energy": "O 88%", "motion": "stretches Zn–O"}, {"frequency_cm-1": 572, "symmetry": "B2 (∥ b)", "relative_intensity": 1, "raman_active": true, "kinetic_energy": "O 96%", "motion": "bends BeO₄ groups"}, {"frequency_cm-1": 614, "symmetry": "A1 (∥ c)", "relative_intensity": 0, "raman_active": true, "kinetic_energy": "O 98%", "motion": "stretches Be–O symmetrically"}, {"frequency_cm-1": 629, "symmetry": "B2 (∥ b)", "relative_intensity": 0, "raman_active": true, "kinetic_energy": "O 97%", "motion": "stretches Be–O symmetrically"}, {"frequency_cm-1": 649, "symmetry": "B1 (∥ a)", "relative_intensity": 100, "raman_active": true, "kinetic_energy": "Be 87%", "motion": "stretches Be–O antisymmetrically"}, {"frequency_cm-1": 680, "symmetry": "A1 (∥ c)", "relative_intensity": 0, "raman_active": true, "kinetic_energy": "Be 78%, O 21%", "motion": "stretches Be–O antisymmetrically"}, {"frequency_cm-1": 694, "symmetry": "B2 (∥ b)", "relative_intensity": 85, "raman_active": true, "kinetic_energy": "Be 80%, O 20%", "motion": "stretches Be–O antisymmetrically"}, {"frequency_cm-1": 700, "symmetry": "A1 (∥ c)", "relative_intensity": 92, "raman_active": true, "kinetic_energy": "Be 80%, O 20%", "motion": "stretches Be–O antisymmetrically"}, {"frequency_cm-1": 707, "symmetry": "A2", "relative_intensity": null, "raman_active": true, "kinetic_energy": "Be 68%, O 31%", "motion": "stretches Be–O antisymmetrically"}, {"frequency_cm-1": 721, "symmetry": "B2 (∥ b)", "relative_intensity": 2, "raman_active": true, "kinetic_energy": "Be 81%, O 19%", "motion": "stretches Be–O antisymmetrically"}]}, "structure": {"cell": {"a": 6.163, "b": 5.35, "c": 5.011}, "sites": [["Zn", "2a", 0, 0.1536, 0], ["Zn", "4b", 0.2476, 0.3283, 0.4979], ["Be", "2a", 0, 0.8273, 0.4966], ["O", "2a", 0, 0.1199, 0.6066], ["O", "2a", 0, 0.8229, 0.1689], ["O", "4b", 0.2231, 0.6817, 0.6047]], "relaxed_in": "r²SCAN", "starting_structure": "a calculated one from the Alexandria database"}, "ground_state": {"method": "r²SCAN", "program": "dft", "energy_above_hull_meV_per_atom": 23, "magnetic_order": "none"}, "notes_on_the_results": {"notes": ["The second strongest line, at 700 cm⁻¹, is 92% as strong as the strongest, so a small error could make them change places.", "The Born charges, as means over directions and each element's atoms, are 2.07 for Zn, 1.91 for Be and −2.03 for O.", "The remaining notes are on the crystal's structure and ground state.", "Learned potentials relaxed some other structures of this formula and put them higher, and DFT didn't calculate them, so one may still be lower."]}, "run_times": {"this_property": ["r²SCAN DFPT Γ-point phonons, permittivity and Born charges with their ground state (16 atoms, 96 k-points, further k-points of its own for the field's response): 62 s on 16 vCPUs (AMD EPYC)."]}}